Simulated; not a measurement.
{"material": "amorphous Mg₀.₅Si₀.₅O₀.₉₁N₀.₃₉ on 4H-SiC", "family": "amorphous insulators on GaN and silicon carbide", "design": {"channel": "4H-SiC", "host": "Si", "guest": "Mg", "share": 0.5, "nitrogen": 0.3}, "what": "one periodic stack of amorphous Mg₀.₅Si₀.₅O₀.₉₁N₀.₃₉ and 4H-SiC(0001), with two interfaces", "formula": "Mg26C120H24N24O54Si146", "method": "Quenched from the melt with the learned potential PET-MAD, and partly relaxed in r²SCAN with the channel's inner planes held. The barriers use this stack's line-up, HSE06 edges for the channel, and dielectric-dependent PBE0 edges for the vibrating glass. The channel is two mirrored halves, whose backs are capped with hydrogen and face each other across a gap.", "check_against_measurements": {"summary": "Barriers for holes were compared with 18 photoemission values from three groups, mostly of simple oxides on GaN. A change of insulator within one group's values was 0.63 eV off, against 1.03 eV for predicting no change, but among the metal oxides alone it was hardly better than predicting no change. Barriers for electrons failed the same check (1.6 eV off, no better than no change), and oxynitrides, the interface's own dipole and the other properties are unchecked.", "properties": {"barrier for holes": {"bar": "missed, with an error in a change of 0.63 eV, where 0.5 was allowed and predicting no change gives 1.03", "least_change_taken_as_resolved": "0.65 eV"}}, "failed": {"barrier for electrons": "an error in a change of 1.63 eV, against a bar of 0.50 and 1.60 for predicting no change"}}, "known_limit": "Against 12 measured cases on GaN and SiC, ten of this method's conduction edges were within about 0.8 eV, as often high as low. MgO's was about 3 eV too low, and that of an oxide of Al and Ti 1.5 eV too high. So a change in the barrier for electrons between insulators was no better than predicting none.", "caveats": ["By our own rule, a cell is partly crystallised if its cations' strongest Bragg peak is over half a perfect crystal's. Glassy ones have 0.15 to 0.4 of it, and some lie between.", "The hybrid's gaps of these glasses can miss those of real films by about 2 eV either way. Silica's is 9.9 eV against a measured 8.9 (Afanas'ev and Stesmans, 2000), and MgO's barriers on GaN are 2.3 eV for holes and 0.1 for electrons, against a measured 1.2 and 2.8 (Supardan and colleagues, 2019)."], "why_null": "On GaN, this method put the conduction edge about 3 eV too low for MgO, and 1.5 eV too high for an oxide of Al and Ti, so it gives no barrier for electrons for insulators like those.", "against_photoemission": "This very pair wasn't compared. In the check's SiO₂ on 4H-SiC, the insulator's conduction edge over the channel's valence edge is 0.13 eV above one group's measured value, and the barrier for holes is 0.88 eV above one group's measured value. Nitrogen moves the valence edge, and this design may miss by another amount.", "quench_ps": 13.8, "partly_crystallised": false, "strongest_bragg_peak_of_the_cations": 0.233, "barriers_ev": {"electrons": null, "holes": 0.968}, "r2scan_gap_at_one_k_point_ev": 2.312, "largest_force_left_ev_angstrom": 0.095, "structure_from_learned_potential": {"lattice_angstrom": [[9.228, 5.328, 0.0], [-9.228, 5.328, 0.0], [0.0, 0.0, 46.604]], "sites_fractional": [["Si", 0.002, 0.5033, 0.5883], ["Si", 0.1675, 0.8312, 0.5893], ["Si", 0.0056, 0.0035, 0.5865], ["Si", 0.1639, 0.3385, 0.5879], ["Si", 0.3392, 0.674, 0.5885], ["Si", 0.3324, 0.1747, 0.5906], ["Si", 0.506, 0.5043, 0.5883], ["Si", 0.6665, 0.8383, 0.5869], ["Si", 0.5019, 0.0051, 0.5894], ["Si", 0.6711, 0.3422, 0.5869], ["Si", 0.8371, 0.6721, 0.5855], ["Si", 0.8379, 0.1699, 0.587], ["C", 0.169, 0.668, 0.5744], ["C", 0.3331, 0.0044, 0.5766], ["C", 0.168, 0.1731, 0.5746], ["C", 0.3363, 0.5024, 0.5762], ["C", 0.5024, 0.8401, 0.5734], ["C", 0.5013, 0.3358, 0.575], ["C", 0.6689, 0.6714, 0.5741], ["C", 0.837, 0.0029, 0.5746], ["C", 0.6701, 0.1725, 0.5758], ["C", 0.8364, 0.5051, 0.5737], ["C", 0.0039, 0.8362, 0.5742], ["C", 0.9997, 0.3366, 0.5737], ["Si", 0.1674, 0.6672, 0.5342], ["Si", 0.3331, 0.0004, 0.5351], ["Si", 0.1673, 0.168, 0.534], ["Si", 0.3338, 0.5003, 0.5346], ["Si", 0.4997, 0.8345, 0.5338], ["Si", 0.4996, 0.3332, 0.5342], ["Si", 0.6664, 0.6672, 0.5336], ["Si", 0.8339, 0.0005, 0.5337], ["Si", 0.6669, 0.1674, 0.5342], ["Si", 0.834, 0.5007, 0.5334], ["Si", 0.0011, 0.8337, 0.5336], ["Si", 0.0001, 0.334, 0.5336], ["C", 0.1667, 0.5, 0.5206], ["C", 0.3333, 0.8333, 0.5206], ["C", 0.1667, 1.0, 0.5206], ["C", 0.3333, 0.3333, 0.5206], ["C", 0.5, 0.6667, 0.5206], ["C", 0.5, 0.1667, 0.5206], ["C", 0.6667, 0.5, 0.5206], ["C", 0.8333, 0.8333, 0.5206], ["C", 0.6667, 1.0, 0.5206], ["C", 0.8333, 0.3333, 0.5206], ["C", 0.0, 0.6667, 0.5206], ["C", 0.0, 0.1667, 0.5206], ["Si", 0.1667, 0.5, 0.48], ["Si", 0.3333, 0.8333, 0.48], ["Si", 0.1667, 1.0, 0.48], ["Si", 0.3333, 0.3333, 0.48], ["Si", 0.5, 0.6667, 0.48], ["Si", 0.5, 0.1667, 0.48], ["Si", 0.6667, 0.5, 0.48], ["Si", 0.8333, 0.8333, 0.48], ["Si", 0.6667, 1.0, 0.48], ["Si", 0.8333, 0.3333, 0.48], ["Si", 0.0, 0.6667, 0.48], ["Si", 0.0, 0.1667, 0.48], ["C", 0.1667, 0.6667, 0.4664], ["C", 0.3333, 0.0, 0.4664], ["C", 0.1667, 0.1667, 0.4664], ["C", 0.3333, 0.5, 0.4664], ["C", 0.5, 0.8333, 0.4664], ["C", 0.5, 0.3333, 0.4664], ["C", 0.6667, 0.6667, 0.4664], ["C", 0.8333, 0.0, 0.4664], ["C", 0.6667, 0.1667, 0.4664], ["C", 0.8333, 0.5, 0.4664], ["C", 0.0, 0.8333, 0.4664], ["C", 0.0, 0.3333, 0.4664], ["Si", 0.1667, 0.6667, 0.4259], ["Si", 0.3333, 0.0, 0.4259], ["Si", 0.1667, 0.1667, 0.4259], ["Si", 0.3333, 0.5, 0.4259], ["Si", 0.5, 0.8333, 0.4259], ["Si", 0.5, 0.3333, 0.4259], ["Si", 0.6667, 0.6667, 0.4259], ["Si", 0.8333, 0.0, 0.4259], ["Si", 0.6667, 0.1667, 0.4259], ["Si", 0.8333, 0.5, 0.4259], ["Si", 0.0, 0.8333, 0.4259], ["Si", 0.0, 0.3333, 0.4259], ["C", 1.0, 0.5, 0.4125], ["C", 0.1667, 0.8333, 0.4125], ["C", 0.0, 0.0, 0.4125], ["C", 0.1667, 0.3333, 0.4125], ["C", 0.3333, 0.6667, 0.4125], ["C", 0.3333, 0.1667, 0.4125], ["C", 0.5, 0.5, 0.4125], ["C", 0.6667, 0.8333, 0.4125], ["C", 0.5, 1.0, 0.4125], ["C", 0.6667, 0.3333, 0.4125], ["C", 0.8333, 0.6667, 0.4125], ["C", 0.8333, 0.1667, 0.4125], ["Si", 1.0, 0.5, 0.3719], ["Si", 0.1667, 0.8333, 0.3719], ["Si", 0.0, 0.0, 0.3719], ["Si", 0.1667, 0.3333, 0.3719], ["Si", 0.3333, 0.6667, 0.3719], ["Si", 0.3333, 0.1667, 0.3719], ["Si", 0.5, 0.5, 0.3719], ["Si", 0.6667, 0.8333, 0.3719], ["Si", 0.5, 1.0, 0.3719], ["Si", 0.6667, 0.3333, 0.3719], ["Si", 0.8333, 0.6667, 0.3719], ["Si", 0.8333, 0.1667, 0.3719], ["C", 0.1667, 0.6667, 0.3584], ["C", 0.3333, 0.0, 0.3584], ["C", 0.1667, 0.1667, 0.3584], ["C", 0.3333, 0.5, 0.3584], ["C", 0.5, 0.8333, 0.3584], ["C", 0.5, 0.3333, 0.3584], ["C", 0.6667, 0.6667, 0.3584], ["C", 0.8333, 0.0, 0.3584], ["C", 0.6667, 0.1667, 0.3584], ["C", 0.8333, 0.5, 0.3584], ["C", 0.0, 0.8333, 0.3584], ["C", 0.0, 0.3333, 0.3584], ["H", 0.1667, 0.6667, 0.3354], ["H", 0.3333, 0.0, 0.3354], ["H", 0.1667, 0.1667, 0.3354], ["H", 0.3333, 0.5, 0.3354], ["H", 0.5, 0.8333, 0.3354], ["H", 0.5, 0.3333, 0.3354], ["H", 0.6667, 0.6667, 0.3354], ["H", 0.8333, 0.0, 0.3354], ["H", 0.6667, 0.1667, 0.3354], ["H", 0.8333, 0.5, 0.3354], ["H", 0.0, 0.8333, 0.3354], ["H", 0.0, 0.3333, 0.3354], ["Si", 0.9973, 0.5054, 0.9998], ["Si", 0.1678, 0.8422, 0.0002], ["Si", 0.9962, 0.0038, 0.9982], ["Si", 0.1641, 0.334, 0.9999], ["Si", 0.3267, 0.6625, 0.999], ["Si", 0.3349, 0.1731, 0.0001], ["Si", 0.4981, 0.5004, 0.0031], ["Si", 0.6618, 0.8309, 0.9988], ["Si", 0.4958, 0.0029, 0.0001], ["Si", 0.6643, 0.3352, 0.0026], ["Si", 0.8298, 0.6684, 0.9989], ["Si", 0.8268, 0.1665, 0.0009], ["C", 0.1656, 0.6718, 0.013], ["C", 0.3325, 0.0046, 0.0137], ["C", 0.164, 0.167, 0.0129], ["C", 0.3297, 0.5001, 0.0139], ["C", 0.4957, 0.8331, 0.0119], ["C", 0.4983, 0.3349, 0.0156], ["C", 0.6656, 0.6695, 0.0137], ["C", 0.8289, 0.9995, 0.0125], ["C", 0.663, 0.1664, 0.0146], ["C", 0.8317, 0.5038, 0.0137], ["C", 0.9978, 0.8366, 0.012], ["C", 0.9962, 0.3349, 0.0126], ["Si", 0.1667, 0.6679, 0.0539], ["Si", 0.3333, 0.0008, 0.0543], ["Si", 0.1662, 0.1665, 0.0537], ["Si", 0.3324, 0.5, 0.0543], ["Si", 0.4993, 0.8332, 0.0535], ["Si", 0.4994, 0.3332, 0.0551], ["Si", 0.667, 0.6676, 0.0542], ["Si", 0.8326, 0.9997, 0.0537], ["Si", 0.6659, 0.1662, 0.0547], ["Si", 0.8334, 0.5012, 0.0542], ["Si", 0.9997, 0.834, 0.0535], ["Si", 0.9992, 0.3336, 0.0538], ["C", 0.1667, 0.5, 0.0674], ["C", 0.3333, 0.8333, 0.0674], ["C", 0.1667, 1.0, 0.0674], ["C", 0.3333, 0.3333, 0.0674], ["C", 0.5, 0.6667, 0.0674], ["C", 0.5, 0.1667, 0.0674], ["C", 0.6667, 0.5, 0.0674], ["C", 0.8333, 0.8333, 0.0674], ["C", 0.6667, 1.0, 0.0674], ["C", 0.8333, 0.3333, 0.0674], ["C", 0.0, 0.6667, 0.0674], ["C", 0.0, 0.1667, 0.0674], ["Si", 0.1667, 0.5, 0.1081], ["Si", 0.3333, 0.8333, 0.1081], ["Si", 0.1667, 1.0, 0.1081], ["Si", 0.3333, 0.3333, 0.1081], ["Si", 0.5, 0.6667, 0.1081], ["Si", 0.5, 0.1667, 0.1081], ["Si", 0.6667, 0.5, 0.1081], ["Si", 0.8333, 0.8333, 0.1081], ["Si", 0.6667, 1.0, 0.1081], ["Si", 0.8333, 0.3333, 0.1081], ["Si", 0.0, 0.6667, 0.1081], ["Si", 0.0, 0.1667, 0.1081], ["C", 0.1667, 0.6667, 0.1216], ["C", 0.3333, 0.0, 0.1216], ["C", 0.1667, 0.1667, 0.1216], ["C", 0.3333, 0.5, 0.1216], ["C", 0.5, 0.8333, 0.1216], ["C", 0.5, 0.3333, 0.1216], ["C", 0.6667, 0.6667, 0.1216], ["C", 0.8333, 0.0, 0.1216], ["C", 0.6667, 0.1667, 0.1216], ["C", 0.8333, 0.5, 0.1216], ["C", 0.0, 0.8333, 0.1216], ["C", 0.0, 0.3333, 0.1216], ["Si", 0.1667, 0.6667, 0.1621], ["Si", 0.3333, 0.0, 0.1621], ["Si", 0.1667, 0.1667, 0.1621], ["Si", 0.3333, 0.5, 0.1621], ["Si", 0.5, 0.8333, 0.1621], ["Si", 0.5, 0.3333, 0.1621], ["Si", 0.6667, 0.6667, 0.1621], ["Si", 0.8333, 0.0, 0.1621], ["Si", 0.6667, 0.1667, 0.1621], ["Si", 0.8333, 0.5, 0.1621], ["Si", 0.0, 0.8333, 0.1621], ["Si", 0.0, 0.3333, 0.1621], ["C", 1.0, 0.5, 0.1755], ["C", 0.1667, 0.8333, 0.1755], ["C", 0.0, 0.0, 0.1755], ["C", 0.1667, 0.3333, 0.1755], ["C", 0.3333, 0.6667, 0.1755], ["C", 0.3333, 0.1667, 0.1755], ["C", 0.5, 0.5, 0.1755], ["C", 0.6667, 0.8333, 0.1755], ["C", 0.5, 1.0, 0.1755], ["C", 0.6667, 0.3333, 0.1755], ["C", 0.8333, 0.6667, 0.1755], ["C", 0.8333, 0.1667, 0.1755], ["Si", 1.0, 0.5, 0.2161], ["Si", 0.1667, 0.8333, 0.2161], ["Si", 0.0, 0.0, 0.2161], ["Si", 0.1667, 0.3333, 0.2161], ["Si", 0.3333, 0.6667, 0.2161], ["Si", 0.3333, 0.1667, 0.2161], ["Si", 0.5, 0.5, 0.2161], ["Si", 0.6667, 0.8333, 0.2161], ["Si", 0.5, 1.0, 0.2161], ["Si", 0.6667, 0.3333, 0.2161], ["Si", 0.8333, 0.6667, 0.2161], ["Si", 0.8333, 0.1667, 0.2161], ["C", 0.1667, 0.6667, 0.2296], ["C", 0.3333, 0.0, 0.2296], ["C", 0.1667, 0.1667, 0.2296], ["C", 0.3333, 0.5, 0.2296], ["C", 0.5, 0.8333, 0.2296], ["C", 0.5, 0.3333, 0.2296], ["C", 0.6667, 0.6667, 0.2296], ["C", 0.8333, 0.0, 0.2296], ["C", 0.6667, 0.1667, 0.2296], ["C", 0.8333, 0.5, 0.2296], ["C", 0.0, 0.8333, 0.2296], ["C", 0.0, 0.3333, 0.2296], ["H", 0.1667, 0.6667, 0.2526], ["H", 0.3333, 0.0, 0.2526], ["H", 0.1667, 0.1667, 0.2526], ["H", 0.3333, 0.5, 0.2526], ["H", 0.5, 0.8333, 0.2526], ["H", 0.5, 0.3333, 0.2526], ["H", 0.6667, 0.6667, 0.2526], ["H", 0.8333, 0.0, 0.2526], ["H", 0.6667, 0.1667, 0.2526], ["H", 0.8333, 0.5, 0.2526], ["H", 0.0, 0.8333, 0.2526], ["H", 0.0, 0.3333, 0.2526], ["O", 0.0142, 0.0083, 0.7187], ["O", 0.0402, 0.3098, 0.7912], ["O", 0.3094, 0.4443, 0.7385], ["O", 0.3175, 0.6459, 0.964], ["Mg", 0.8191, 0.9916, 0.9397], ["O", 0.4541, 0.3011, 0.72], ["O", 0.3595, 0.0846, 0.9146], ["O", 0.1312, 0.5927, 0.8631], ["N", 0.5135, 0.8281, 0.6714], ["N", 0.9549, 0.6096, 0.9023], ["N", 0.4954, 0.0157, 0.9616], ["Si", 0.9955, 0.4927, 0.8848], ["Mg", 0.991, 0.8262, 0.6465], ["O", 0.5092, 0.4882, 0.968], ["Mg", 0.2557, 0.3552, 0.802], ["N", 0.8102, 0.3225, 0.7241], ["Mg", 0.1291, 0.4692, 0.9433], ["Si", 0.6181, 0.9247, 0.701], ["N", 0.9019, 0.7699, 0.8306], ["Mg", 0.1694, 0.1783, 0.9449], ["O", 0.175, 0.9903, 0.6657], ["Mg", 0.3789, 0.0534, 0.6516], ["Si", 0.9937, 0.2522, 0.6445], ["O", 0.3873, 0.7028, 0.7587], ["Mg", 0.0674, 0.2343, 0.8818], ["N", 0.0654, 0.1667, 0.666], ["O", 0.7054, 0.4971, 0.8636], ["O", 0.701, 0.535, 0.6706], ["N", 0.6315, 0.8525, 0.8553], ["O", 0.8701, 0.8605, 0.6741], ["O", 0.1066, 0.5376, 0.7489], ["O", 0.5449, 0.5122, 0.6232], ["O", 0.5684, 0.4327, 0.9224], ["O", 0.3661, 0.1857, 0.863], ["O", 0.9902, 0.0186, 0.9629], ["N", 0.0163, 0.3703, 0.9067], ["O", 0.5951, 0.2514, 0.8312], ["Mg", 0.4668, 0.811, 0.9436], ["Si", 0.8357, 0.2331, 0.8973], ["Si", 0.2485, 0.0893, 0.8883], ["Si", 0.2364, 0.0988, 0.7846], ["Si", 0.8808, 0.2456, 0.7027], ["O", 0.0209, 0.9998, 0.6219], ["O", 0.1935, 0.1913, 0.9038], ["Mg", 0.8857, 0.7288, 0.8752], ["N", 0.5167, 0.0065, 0.6265], ["O", 0.7629, 0.7925, 0.9029], ["N", 0.309, 0.0402, 0.8114], ["N", 0.3559, 0.6936, 0.6245], ["Si", 0.5091, 0.8437, 0.6357], ["Si", 0.5103, 0.3458, 0.9522], ["O", 0.1611, 0.3334, 0.965], ["O", 0.8097, 0.6091, 0.7816], ["O", 0.5456, 0.2048, 0.6739], ["O", 0.7928, 0.1534, 0.9648], ["Si", 0.3303, 0.9788, 0.9433], ["Mg", 0.9764, 0.3275, 0.754], ["Mg", 0.2189, 0.3798, 0.6972], ["Mg", 0.1024, 0.9474, 0.8338], ["Mg", 0.7601, 0.8441, 0.8231], ["Mg", 0.9443, 0.5481, 0.73], ["Si", 0.5172, 0.8958, 0.84], ["N", 0.4507, 0.9865, 0.8575], ["O", 0.6544, 0.8445, 0.6218], ["O", 0.181, 0.8685, 0.9637], ["Mg", 0.1118, 0.5223, 0.8218], ["N", 0.6834, 0.2067, 0.9157], ["N", 0.8356, 0.3435, 0.8693], ["O", 0.6864, 0.3711, 0.6233], ["Mg", 0.2668, 0.8561, 0.7892], ["O", 0.1159, 0.1203, 0.8072], ["O", 0.595, 0.7549, 0.7112], ["N", 0.2748, 0.6102, 0.7014], ["O", 0.3169, 0.5533, 0.8071], ["N", 0.3202, 0.1865, 0.627], ["Mg", 0.5068, 0.019, 0.8984], ["Mg", 0.7555, 0.6993, 0.7004], ["Mg", 0.5826, 0.1954, 0.7158], ["O", 0.8644, 0.4804, 0.8213], ["O", 0.83, 0.6721, 0.9637], ["Mg", 0.6873, 0.2058, 0.6463], ["O", 0.8409, 0.0477, 0.8156], ["Si", 0.9955, 0.8801, 0.7411], ["O", 0.0876, 0.6876, 0.8034], ["O", 0.0053, 0.5212, 0.9651], ["N", 0.3474, 0.2751, 0.7751], ["O", 0.8324, 0.664, 0.622], ["Si", 0.7386, 0.389, 0.8453], ["O", 0.9217, 0.3143, 0.6684], ["O", 0.1469, 0.8094, 0.6244], ["O", 0.0851, 0.2857, 0.8418], ["O", 0.6559, 0.8203, 0.963], ["O", 0.5481, 0.9982, 0.7195], ["N", 0.4509, 0.8432, 0.8075], ["Si", 0.7089, 0.9014, 0.8881], ["Si", 0.4238, 0.3812, 0.7465], ["Si", 0.9972, 0.1798, 0.8147], ["N", 0.3504, 0.1864, 0.9627], ["Si", 0.7059, 0.6674, 0.7689], ["O", 0.8218, 0.8211, 0.7538], ["Mg", 0.6687, 0.6503, 0.9377], ["O", 0.3167, 0.8448, 0.9214], ["N", 0.6494, 0.3205, 0.9659], ["Mg", 0.1877, 0.7831, 0.8841], ["Si", 0.4308, 0.117, 0.8388], ["O", 0.0338, 0.2811, 0.7171], ["N", 0.7984, 0.0568, 0.6951], ["Si", 0.1611, 0.1039, 0.6445], ["O", 0.4258, 0.5034, 0.6803], ["Mg", 0.9918, 0.6722, 0.943], ["Mg", 0.5027, 0.3658, 0.6803], ["Si", 0.2669, 0.5813, 0.737], ["Si", 0.4434, 0.6611, 0.6886], ["N", 0.1381, 0.9465, 0.7641], ["Mg", 0.7182, 0.4217, 0.9011], ["O", 0.5896, 0.8942, 0.9115], ["O", 0.6077, 0.7053, 0.7917], ["Si", 0.6601, 0.1791, 0.9509], ["O", 0.1358, 0.335, 0.6235], ["N", 0.8507, 0.0792, 0.895], ["O", 0.8481, 0.1733, 0.6234], ["O", 0.0018, 0.4988, 0.6229], ["N", 0.1203, 0.9276, 0.8771], ["O", 0.5865, 0.5363, 0.749], ["Mg", 0.1695, 0.649, 0.6414], ["Si", 0.6908, 0.5219, 0.6364], ["Si", 0.9385, 0.0193, 0.6891], ["Si", 0.4421, 0.6988, 0.7916], ["Si", 0.9202, 0.6507, 0.81], ["O", 0.9446, 0.727, 0.7225]]}, "structure_after_r2scan": {"lattice_angstrom": [[9.228, 5.328, 0.0], [-9.228, 5.328, 0.0], [0.0, 0.0, 46.604]], "sites_fractional": [["Si", 0.0015, 0.4996, 0.5884], ["Si", 0.1669, 0.8279, 0.5891], ["Si", 0.0057, 0.0005, 0.5866], ["Si", 0.1636, 0.3347, 0.5882], ["Si", 0.3391, 0.6705, 0.5886], ["Si", 0.3327, 0.1711, 0.5906], ["Si", 0.506, 0.5013, 0.5883], ["Si", 0.6663, 0.8347, 0.5872], ["Si", 0.5022, 0.0007, 0.5901], ["Si", 0.6707, 0.3386, 0.5869], ["Si", 0.836, 0.6684, 0.5856], ["Si", 0.8385, 0.1671, 0.5874], ["C", 0.1689, 0.6652, 0.5744], ["C", 0.3338, 0.0013, 0.5768], ["C", 0.1681, 0.1702, 0.5746], ["C", 0.3359, 0.4991, 0.5763], ["C", 0.5027, 0.8369, 0.5735], ["C", 0.5013, 0.333, 0.5749], ["C", 0.6688, 0.6689, 0.574], ["C", 0.8369, 0.0001, 0.5749], ["C", 0.6702, 0.1693, 0.5761], ["C", 0.8361, 0.502, 0.5737], ["C", 0.003, 0.8332, 0.5742], ["C", 0.9999, 0.3337, 0.5738], ["Si", 0.1673, 0.6666, 0.5343], ["Si", 0.3334, 0.9998, 0.5352], ["Si", 0.1672, 0.1676, 0.5342], ["Si", 0.3337, 0.4995, 0.5347], ["Si", 0.4997, 0.834, 0.5339], ["Si", 0.4995, 0.3327, 0.5343], ["Si", 0.6665, 0.6669, 0.5337], ["Si", 0.8339, 0.0001, 0.534], ["Si", 0.6669, 0.1669, 0.5345], ["Si", 0.8341, 0.5002, 0.5336], ["Si", 0.0008, 0.8331, 0.5337], ["Si", 0.0001, 0.3335, 0.5338], ["C", 0.1667, 0.5, 0.5206], ["C", 0.3333, 0.8333, 0.5206], ["C", 0.1667, 1.0, 0.5206], ["C", 0.3333, 0.3333, 0.5206], ["C", 0.5, 0.6667, 0.5206], ["C", 0.5, 0.1667, 0.5206], ["C", 0.6667, 0.5, 0.5206], ["C", 0.8333, 0.8333, 0.5206], ["C", 0.6667, 1.0, 0.5206], ["C", 0.8333, 0.3333, 0.5206], ["C", 0.0, 0.6667, 0.5206], ["C", 0.0, 0.1667, 0.5206], ["Si", 0.1667, 0.5, 0.48], ["Si", 0.3333, 0.8333, 0.48], ["Si", 0.1667, 1.0, 0.48], ["Si", 0.3333, 0.3333, 0.48], ["Si", 0.5, 0.6667, 0.48], ["Si", 0.5, 0.1667, 0.48], ["Si", 0.6667, 0.5, 0.48], ["Si", 0.8333, 0.8333, 0.48], ["Si", 0.6667, 1.0, 0.48], ["Si", 0.8333, 0.3333, 0.48], ["Si", 0.0, 0.6667, 0.48], ["Si", 0.0, 0.1667, 0.48], ["C", 0.1667, 0.6667, 0.4664], ["C", 0.3333, 0.0, 0.4664], ["C", 0.1667, 0.1667, 0.4664], ["C", 0.3333, 0.5, 0.4664], ["C", 0.5, 0.8333, 0.4664], ["C", 0.5, 0.3333, 0.4664], ["C", 0.6667, 0.6667, 0.4664], ["C", 0.8333, 0.0, 0.4664], ["C", 0.6667, 0.1667, 0.4664], ["C", 0.8333, 0.5, 0.4664], ["C", 0.0, 0.8333, 0.4664], ["C", 0.0, 0.3333, 0.4664], ["Si", 0.1667, 0.6667, 0.4259], ["Si", 0.3333, 0.0, 0.4259], ["Si", 0.1667, 0.1667, 0.4259], ["Si", 0.3333, 0.5, 0.4259], ["Si", 0.5, 0.8333, 0.4259], ["Si", 0.5, 0.3333, 0.4259], ["Si", 0.6667, 0.6667, 0.4259], ["Si", 0.8333, 0.0, 0.4259], ["Si", 0.6667, 0.1667, 0.4259], ["Si", 0.8333, 0.5, 0.4259], ["Si", 0.0, 0.8333, 0.4259], ["Si", 0.0, 0.3333, 0.4259], ["C", 1.0, 0.5, 0.4125], ["C", 0.1667, 0.8333, 0.4125], ["C", 0.0, 0.0, 0.4125], ["C", 0.1667, 0.3333, 0.4125], ["C", 0.3333, 0.6667, 0.4125], ["C", 0.3333, 0.1667, 0.4125], ["C", 0.5, 0.5, 0.4125], ["C", 0.6667, 0.8333, 0.4125], ["C", 0.5, 1.0, 0.4125], ["C", 0.6667, 0.3333, 0.4125], ["C", 0.8333, 0.6667, 0.4125], ["C", 0.8333, 0.1667, 0.4125], ["Si", 1.0, 0.5, 0.3719], ["Si", 0.1667, 0.8333, 0.3719], ["Si", 0.0, 0.0, 0.3719], ["Si", 0.1667, 0.3333, 0.3719], ["Si", 0.3333, 0.6667, 0.3719], ["Si", 0.3333, 0.1667, 0.3719], ["Si", 0.5, 0.5, 0.3719], ["Si", 0.6667, 0.8333, 0.3719], ["Si", 0.5, 1.0, 0.3719], ["Si", 0.6667, 0.3333, 0.3719], ["Si", 0.8333, 0.6667, 0.3719], ["Si", 0.8333, 0.1667, 0.3719], ["C", 0.1667, 0.6667, 0.3584], ["C", 0.3333, 0.0, 0.3584], ["C", 0.1667, 0.1667, 0.3584], ["C", 0.3333, 0.5, 0.3584], ["C", 0.5, 0.8333, 0.3584], ["C", 0.5, 0.3333, 0.3584], ["C", 0.6667, 0.6667, 0.3584], ["C", 0.8333, 0.0, 0.3584], ["C", 0.6667, 0.1667, 0.3584], ["C", 0.8333, 0.5, 0.3584], ["C", 0.0, 0.8333, 0.3584], ["C", 0.0, 0.3333, 0.3584], ["H", 0.1667, 0.6667, 0.3354], ["H", 0.3333, 0.0, 0.3354], ["H", 0.1667, 0.1667, 0.3354], ["H", 0.3333, 0.5, 0.3354], ["H", 0.5, 0.8333, 0.3354], ["H", 0.5, 0.3333, 0.3354], ["H", 0.6667, 0.6667, 0.3354], ["H", 0.8333, 0.0, 0.3354], ["H", 0.6667, 0.1667, 0.3354], ["H", 0.8333, 0.5, 0.3354], ["H", 0.0, 0.8333, 0.3354], ["H", 0.0, 0.3333, 0.3354], ["Si", 0.9972, 0.5011, 0.9997], ["Si", 0.1668, 0.8368, 0.9999], ["Si", 0.9968, 0.0011, 0.9984], ["Si", 0.1632, 0.33, 0.9996], ["Si", 0.3261, 0.6576, 0.9994], ["Si", 0.335, 0.1735, 0.9994], ["Si", 0.5001, 0.4993, 0.0028], ["Si", 0.6631, 0.828, 0.9993], ["Si", 0.4932, 0.997, 0.9999], ["Si", 0.6638, 0.3315, 0.002], ["Si", 0.8308, 0.6655, 0.9989], ["Si", 0.8257, 0.1632, 0.0007], ["C", 0.1651, 0.6681, 0.0131], ["C", 0.3313, 0.002, 0.0131], ["C", 0.1636, 0.1644, 0.0131], ["C", 0.3302, 0.4962, 0.0139], ["C", 0.4956, 0.8297, 0.012], ["C", 0.4997, 0.3336, 0.0155], ["C", 0.6669, 0.6673, 0.014], ["C", 0.8293, 0.9977, 0.0126], ["C", 0.6614, 0.1625, 0.0143], ["C", 0.8315, 0.5001, 0.0134], ["C", 0.9983, 0.8338, 0.012], ["C", 0.9955, 0.3316, 0.0126], ["Si", 0.1665, 0.6672, 0.0538], ["Si", 0.3329, 0.0004, 0.0539], ["Si", 0.1661, 0.166, 0.0536], ["Si", 0.3325, 0.499, 0.0542], ["Si", 0.4991, 0.8326, 0.0535], ["Si", 0.4997, 0.3331, 0.0549], ["Si", 0.6673, 0.6671, 0.0542], ["Si", 0.8328, 0.9995, 0.0536], ["Si", 0.6654, 0.1655, 0.0545], ["Si", 0.8331, 0.5004, 0.0539], ["Si", 0.9999, 0.8335, 0.0534], ["Si", 0.999, 0.3328, 0.0536], ["C", 0.1667, 0.5, 0.0674], ["C", 0.3333, 0.8333, 0.0674], ["C", 0.1667, 1.0, 0.0674], ["C", 0.3333, 0.3333, 0.0674], ["C", 0.5, 0.6667, 0.0674], ["C", 0.5, 0.1667, 0.0674], ["C", 0.6667, 0.5, 0.0674], ["C", 0.8333, 0.8333, 0.0674], ["C", 0.6667, 1.0, 0.0674], ["C", 0.8333, 0.3333, 0.0674], ["C", 0.0, 0.6667, 0.0674], ["C", 0.0, 0.1667, 0.0674], ["Si", 0.1667, 0.5, 0.1081], ["Si", 0.3333, 0.8333, 0.1081], ["Si", 0.1667, 1.0, 0.1081], ["Si", 0.3333, 0.3333, 0.1081], ["Si", 0.5, 0.6667, 0.1081], ["Si", 0.5, 0.1667, 0.1081], ["Si", 0.6667, 0.5, 0.1081], ["Si", 0.8333, 0.8333, 0.1081], ["Si", 0.6667, 1.0, 0.1081], ["Si", 0.8333, 0.3333, 0.1081], ["Si", 0.0, 0.6667, 0.1081], ["Si", 0.0, 0.1667, 0.1081], ["C", 0.1667, 0.6667, 0.1216], ["C", 0.3333, 0.0, 0.1216], ["C", 0.1667, 0.1667, 0.1216], ["C", 0.3333, 0.5, 0.1216], ["C", 0.5, 0.8333, 0.1216], ["C", 0.5, 0.3333, 0.1216], ["C", 0.6667, 0.6667, 0.1216], ["C", 0.8333, 0.0, 0.1216], ["C", 0.6667, 0.1667, 0.1216], ["C", 0.8333, 0.5, 0.1216], ["C", 0.0, 0.8333, 0.1216], ["C", 0.0, 0.3333, 0.1216], ["Si", 0.1667, 0.6667, 0.1621], ["Si", 0.3333, 0.0, 0.1621], ["Si", 0.1667, 0.1667, 0.1621], ["Si", 0.3333, 0.5, 0.1621], ["Si", 0.5, 0.8333, 0.1621], ["Si", 0.5, 0.3333, 0.1621], ["Si", 0.6667, 0.6667, 0.1621], ["Si", 0.8333, 0.0, 0.1621], ["Si", 0.6667, 0.1667, 0.1621], ["Si", 0.8333, 0.5, 0.1621], ["Si", 0.0, 0.8333, 0.1621], ["Si", 0.0, 0.3333, 0.1621], ["C", 1.0, 0.5, 0.1755], ["C", 0.1667, 0.8333, 0.1755], ["C", 0.0, 0.0, 0.1755], ["C", 0.1667, 0.3333, 0.1755], ["C", 0.3333, 0.6667, 0.1755], ["C", 0.3333, 0.1667, 0.1755], ["C", 0.5, 0.5, 0.1755], ["C", 0.6667, 0.8333, 0.1755], ["C", 0.5, 1.0, 0.1755], ["C", 0.6667, 0.3333, 0.1755], ["C", 0.8333, 0.6667, 0.1755], ["C", 0.8333, 0.1667, 0.1755], ["Si", 1.0, 0.5, 0.2161], ["Si", 0.1667, 0.8333, 0.2161], ["Si", 0.0, 0.0, 0.2161], ["Si", 0.1667, 0.3333, 0.2161], ["Si", 0.3333, 0.6667, 0.2161], ["Si", 0.3333, 0.1667, 0.2161], ["Si", 0.5, 0.5, 0.2161], ["Si", 0.6667, 0.8333, 0.2161], ["Si", 0.5, 1.0, 0.2161], ["Si", 0.6667, 0.3333, 0.2161], ["Si", 0.8333, 0.6667, 0.2161], ["Si", 0.8333, 0.1667, 0.2161], ["C", 0.1667, 0.6667, 0.2296], ["C", 0.3333, 0.0, 0.2296], ["C", 0.1667, 0.1667, 0.2296], ["C", 0.3333, 0.5, 0.2296], ["C", 0.5, 0.8333, 0.2296], ["C", 0.5, 0.3333, 0.2296], ["C", 0.6667, 0.6667, 0.2296], ["C", 0.8333, 0.0, 0.2296], ["C", 0.6667, 0.1667, 0.2296], ["C", 0.8333, 0.5, 0.2296], ["C", 0.0, 0.8333, 0.2296], ["C", 0.0, 0.3333, 0.2296], ["H", 0.1667, 0.6667, 0.2526], ["H", 0.3333, 0.0, 0.2526], ["H", 0.1667, 0.1667, 0.2526], ["H", 0.3333, 0.5, 0.2526], ["H", 0.5, 0.8333, 0.2526], ["H", 0.5, 0.3333, 0.2526], ["H", 0.6667, 0.6667, 0.2526], ["H", 0.8333, 0.0, 0.2526], ["H", 0.6667, 0.1667, 0.2526], ["H", 0.8333, 0.5, 0.2526], ["H", 0.0, 0.8333, 0.2526], ["H", 0.0, 0.3333, 0.2526], ["O", 0.0094, 0.9909, 0.7197], ["O", 0.0122, 0.2824, 0.7952], ["O", 0.305, 0.4124, 0.7401], ["O", 0.3167, 0.6386, 0.9646], ["Mg", 0.8199, 0.986, 0.9408], ["O", 0.4571, 0.2818, 0.7222], ["O", 0.3469, 0.0518, 0.9158], ["O", 0.1247, 0.5689, 0.8624], ["N", 0.5122, 0.812, 0.6723], ["N", 0.9304, 0.5762, 0.9013], ["N", 0.489, 0.002, 0.9609], ["Si", 0.9878, 0.472, 0.8841], ["Mg", 0.9923, 0.821, 0.6461], ["O", 0.5205, 0.4947, 0.9677], ["Mg", 0.3024, 0.3261, 0.8148], ["N", 0.8103, 0.308, 0.726], ["Mg", 0.1294, 0.4637, 0.9431], ["Si", 0.6199, 0.9107, 0.7016], ["N", 0.8957, 0.7329, 0.8311], ["Mg", 0.169, 0.1716, 0.9446], ["O", 0.1769, 0.9842, 0.6657], ["Mg", 0.3826, 0.0491, 0.6523], ["Si", 0.9944, 0.2454, 0.6453], ["O", 0.3925, 0.6705, 0.7605], ["Mg", 0.0666, 0.2169, 0.882], ["N", 0.0659, 0.1583, 0.6664], ["O", 0.6625, 0.4302, 0.8607], ["O", 0.7036, 0.5256, 0.6705], ["N", 0.6288, 0.8256, 0.8566], ["O", 0.8734, 0.8528, 0.6741], ["O", 0.1087, 0.5151, 0.7516], ["O", 0.5452, 0.5084, 0.6231], ["O", 0.5659, 0.4259, 0.9219], ["O", 0.3654, 0.1525, 0.8633], ["O", 0.9914, 0.0137, 0.9632], ["N", 0.0141, 0.3545, 0.9068], ["O", 0.59, 0.1897, 0.8312], ["Mg", 0.474, 0.7938, 0.9445], ["Si", 0.8348, 0.2159, 0.8975], ["Si", 0.2427, 0.0614, 0.8886], ["Si", 0.242, 0.0758, 0.7847], ["Si", 0.8809, 0.2347, 0.704], ["O", 0.0231, 0.9958, 0.622], ["O", 0.1887, 0.1651, 0.9032], ["Mg", 0.9034, 0.725, 0.8767], ["N", 0.5177, 0.999, 0.6272], ["O", 0.7685, 0.7766, 0.9031], ["N", 0.3009, 0.0043, 0.812], ["N", 0.3549, 0.6882, 0.6245], ["Si", 0.508, 0.8347, 0.6367], ["Si", 0.5094, 0.345, 0.9523], ["O", 0.157, 0.3265, 0.9648], ["O", 0.8187, 0.5853, 0.7795], ["O", 0.5501, 0.1948, 0.6752], ["O", 0.7871, 0.1451, 0.9648], ["Si", 0.3224, 0.9363, 0.9416], ["Mg", 0.9757, 0.3039, 0.7559], ["Mg", 0.2209, 0.3624, 0.698], ["Mg", 0.0919, 0.9181, 0.8326], ["Mg", 0.7611, 0.8162, 0.8252], ["Mg", 0.9332, 0.53, 0.7375], ["Si", 0.5063, 0.8558, 0.8416], ["N", 0.4266, 0.9355, 0.8593], ["O", 0.6528, 0.8374, 0.622], ["O", 0.1786, 0.8525, 0.963], ["Mg", 0.1138, 0.4827, 0.8209], ["N", 0.679, 0.1896, 0.915], ["N", 0.8369, 0.3166, 0.8678], ["O", 0.6843, 0.3646, 0.6234], ["Mg", 0.2573, 0.8194, 0.7897], ["O", 0.1235, 0.1015, 0.8063], ["O", 0.603, 0.7434, 0.7115], ["N", 0.2796, 0.5902, 0.7039], ["O", 0.325, 0.5147, 0.8085], ["N", 0.3218, 0.1806, 0.627], ["Mg", 0.51, 0.9991, 0.8985], ["Mg", 0.7617, 0.6891, 0.6998], ["Mg", 0.5826, 0.1773, 0.7177], ["O", 0.8415, 0.4401, 0.8196], ["O", 0.8325, 0.6668, 0.9638], ["Mg", 0.6903, 0.1996, 0.6471], ["O", 0.8686, 0.0237, 0.8253], ["Si", 0.9952, 0.863, 0.7418], ["O", 0.0801, 0.648, 0.8041], ["O", 0.0041, 0.5121, 0.965], ["N", 0.3641, 0.255, 0.7785], ["O", 0.8306, 0.6583, 0.6221], ["Si", 0.7239, 0.342, 0.8441], ["O", 0.9208, 0.304, 0.6694], ["O", 0.145, 0.8033, 0.624], ["O", 0.1216, 0.2736, 0.8423], ["O", 0.6594, 0.8162, 0.9636], ["O", 0.5477, 0.9797, 0.7208], ["N", 0.4425, 0.8047, 0.8091], ["Si", 0.7121, 0.8835, 0.8889], ["Si", 0.4257, 0.3596, 0.7491], ["Si", 0.0125, 0.1634, 0.8167], ["N", 0.351, 0.2001, 0.9631], ["Si", 0.711, 0.6476, 0.77], ["O", 0.8267, 0.8066, 0.7569], ["Mg", 0.6738, 0.6423, 0.9377], ["O", 0.315, 0.8099, 0.9203], ["N", 0.6458, 0.3118, 0.9652], ["Mg", 0.2132, 0.7713, 0.8785], ["Si", 0.4208, 0.0729, 0.8394], ["O", 0.0338, 0.2651, 0.7178], ["N", 0.7987, 0.0458, 0.6954], ["Si", 0.1638, 0.0987, 0.6447], ["O", 0.4318, 0.4891, 0.6816], ["Mg", 0.9776, 0.6478, 0.9415], ["Mg", 0.5126, 0.356, 0.6832], ["Si", 0.2668, 0.5532, 0.7391], ["Si", 0.4468, 0.6459, 0.6903], ["N", 0.1417, 0.9258, 0.7637], ["Mg", 0.7043, 0.4011, 0.8993], ["O", 0.5914, 0.8753, 0.9119], ["O", 0.6136, 0.6813, 0.794], ["Si", 0.6534, 0.1686, 0.9504], ["O", 0.1347, 0.3275, 0.6238], ["N", 0.8499, 0.0622, 0.8958], ["O", 0.8498, 0.1692, 0.6237], ["O", 0.001, 0.4929, 0.6229], ["N", 0.1189, 0.8999, 0.8764], ["O", 0.5857, 0.5187, 0.7508], ["Mg", 0.1687, 0.6438, 0.6409], ["Si", 0.689, 0.5151, 0.6364], ["Si", 0.9396, 0.0098, 0.6899], ["Si", 0.4434, 0.6644, 0.7932], ["Si", 0.9131, 0.613, 0.8106], ["O", 0.9407, 0.7095, 0.7232]]}, "definitions": "The barrier for holes is the channel's valence edge less the insulator's, and that for electrons is the insulator's conduction edge less the channel's. By our own rule, the glass's valence edge passes over one filled level for every 20 anions, which in oxides usually puts it 0.2 to 0.7 eV under the highest, and with nitrogen can put it further. Its conduction edge passes over up to as many empty levels that are spread over fewer than ten atoms.", "run_times": ["r²SCAN and HSE06 on the channel's crystal (8 atoms): 8 s on 16 vCPUs (Intel Xeon).", "melt, quench and vibrations of the glass with PET-MAD, 6 runs (129 atoms): 1,989 to 4,084 s each on 4 vCPUs (AMD EPYC).", "r²SCAN relaxation of the glass in the DFT code, 6 runs (129 atoms): 101 to 520 s each on 16 vCPUs (AMD EPYC, Intel Xeon).", "levels of the glass in the DFT code, once with HSE06 and twice with dielectric-dependent PBE0, 6 runs (129 atoms): 189 to 385 s each on 16 vCPUs (AMD EPYC, Intel Xeon).", "melt and quench of the insulator on the channel with PET-MAD, 10 runs (298 atoms): 1,140 to 3,279 s each on 16 vCPUs (AMD EPYC).", "r²SCAN relaxation of the stack in the DFT code, 10 runs (394 atoms): 217 to 723 s each on 16 vCPUs (AMD EPYC)."]}